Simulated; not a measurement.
{"formula": "Ca2CoRh2Ir2B4", "space_group": "Fmmm", "property": "plasma frequency and Fermi velocity", "method": {"name": "r²SCAN", "program": "The DFT code and BoltzTraP2 26.3.1", "known_error": "In our tests on 28 metals, its plasma frequencies missed the measured ones by 13% in the median and were mostly too high, most of all in the magnets Fe and FeSn, at 1.7 and 2.6 times the measured."}, "notes": ["BoltzTraP2 interpolated the bands from 636 irreducible k-points. The sums over the Fermi surface are at 300 K, without spin–orbit coupling. The plasma frequency is Drude's, unscreened. All electrons are taken to have one mean free path λ, which isn't calculated. Correlations that make electrons heavier are left out.", "The remaining notes are on the crystal's structure and ground state.", "r²SCAN puts the magnetic metals Cr, Fe and Co too low in energy beside many of their compounds, so one that has been made can seem unstable, most of all where that element is among its competing phases."], "structure": {"cell": {"a": 5.455, "b": 9.386, "c": 11.213}, "sites": [["Ca", "8i", 0, 0, 0.3618], ["Co", "4a", 0, 0, 0], ["Rh", "8e", 0.25, 0.25, 0], ["Ir", "8f", 0.25, 0.25, 0.25], ["B", "16m", 0, 0.15, 0.1307]], "relaxed_in": "r²SCAN", "starting_structure": "a calculated one from the Open Quantum Materials Database"}, "values": {"plasma_frequency_eV": 3.11, "rms_fermi_velocity_1e5_m_per_s": 3.66, "resistivity_times_mean_free_path_1e-16_ohm_m2": 21.5, "lowest_plasma_frequency_eV": 2.25, "highest_plasma_frequency_eV": 3.8, "resistivity_times_mean_free_path_along_best_axis_1e-16_ohm_m2": 16.1, "resistivity_times_mean_free_path_along_worst_axis_1e-16_ohm_m2": 33.5}, "ground_state": {"method": "r²SCAN", "program": "dft", "energy_above_hull_meV_per_atom": 45, "magnetic_order": "none"}, "notes_on_the_results": {"notes": ["The plasma frequency is 3.80 eV along c, 3.08 along a and 2.25 along b, with a root mean square of 3.11. On their own k-mesh, these sums have 0.36 states per eV and atom at the Fermi level.", "The resistivity times λ is 16.1 × 10⁻¹⁶ Ω m² along c, 20.8 along a and 33.5 along b, with a harmonic mean of 21.5."]}, "run_times": {"this_property": ["r²SCAN single point with band energies, 5 runs (11 atoms, 360 k-points): from 11 s (bands at 96 k-points) to 26 s (bands at 636 k-points) on 16 vCPUs (AMD EPYC), summing to 80 s.", "BoltzTraP2, band interpolation and Boltzmann transport, 3 runs (11 atoms, 5 bands): from 6 s (96 irreducible k-points) to 7 s (636 irreducible k-points) on 4 vCPUs (AMD EPYC), summing to 19 s.", "Together these used 23 vCPU-minutes."]}}